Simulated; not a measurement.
{"formula": "Nb4ZnGe", "space_group": "P4/mcc", "property": "orbital make-up of the electronic states", "method": {"name": "r²SCAN, with Löwdin's projections of the states", "program": "our DFT code", "known_error": "In our tests on 61 crystals, our DFT code and VASP agreed within 0.05 eV on a centre and 1 point on a share nine times in ten, but another choice of orbitals often changes a share by 10 to 60% of itself, and typically moves a centre by 0.1 eV, or by 0.3 for an early metal's d and 0.7 for a metal's p."}, "notes": ["Our DFT code projects the states on free atoms' orbitals, made orthogonal by Löwdin's method, and our own script averages over energy, so counts and shares are approximate.", "A shell's centre is the mean energy of the middle 80% of its filled states, over all its element's atoms, and its marks are the means around their 10% and 90% points. Its count includes its share of the bonds, so a formally empty shell has one too.", "In our tests against measurement (in arXiv:1505.05245 and arXiv:2007.11150), r²SCAN put the d states of Zn and Cd 1.6 to 3.2 eV too high.", "Energies are from the Fermi level, and states are counted down to −17 eV. A shell may have gaps between its marks, so its centre is a mean and needn't be a level. Weight in a distant band can pull a mark far out, and the centre too.", "Densities of states are of both spins, and are converged to about 5%, except beside narrow peaks and in dips. Those at the Fermi level are averaged over about 0.1 eV, so beside a steep edge they take in its tail.", "The rest of the states lies in shells that aren't named, such as most elements' outer s, or in no orbital, as between the atoms. Most metals' empty p shells aren't projected on, so their neighbours' counts and shares take in part of that weight."], "values": {"filled_shells": {"Nb 4d": {"electrons_per_atom": 4.3, "centre_eV": -1.97, "lower_mark_eV": -4.7, "upper_mark_eV": -0.5}, "Zn 3d": {"electrons_per_atom": 9.9, "centre_eV": -7.3, "lower_mark_eV": -7.7, "upper_mark_eV": -7.0}, "Ge 4s": {"electrons_per_atom": 1.2, "centre_eV": -9.66, "lower_mark_eV": -11.6, "upper_mark_eV": -4.3}, "Ge 4p": {"electrons_per_atom": 2.9, "centre_eV": -3.83, "lower_mark_eV": -7.3, "upper_mark_eV": -1.6}}, "states_at_the_fermi_level_per_eV_per_atom": 0.58, "mean_states_per_eV_per_atom_in_ranges_from_the_fermi_level": {"−1.5 to 0 eV": 0.86, "−0.3 to 0 eV": 0.64, "0 to 0.3 eV": 0.67, "0 to 1.5 eV": 0.71}, "shares_at_the_fermi_level_percent": {"Nb 4d": 86, "Ge 4p": 3, "Zn 3d": 1, "the rest": 10}, "states_at_the_fermi_level_per_eV_per_atom_of_its_element": {"Nb 4d": 0.75, "Zn 3d": 0.023, "Ge 4s": 0.013, "Ge 4p": 0.093}}, "structure": {"cell": {"a": 6.242, "c": 5.193}, "sites": [["Nb", "8m", 0.1555, 0.3437, 0], ["Zn", "2a", 0, 0, 0.25], ["Ge", "2c", 0.5, 0.5, 0.25]], "relaxed_in": "r²SCAN", "starting_structure": "a calculated one from the Alexandria database"}, "ground_state": {"method": "r²SCAN", "program": "our DFT code", "energy_above_hull_meV_per_atom": 74, "magnetic_order": "none"}, "notes_on_the_results": {"notes": ["Within 1.5 eV of the Fermi level the density of states, per eV and atom and averaged over about 0.1 eV, is highest (1.32) at −1.25 eV. It stays above half of that from −2.48 to −0.53 eV, which reaches beyond those 1.5 eV. Within 1.5 eV of the Fermi level it is lowest (0.48) at +0.65 eV."]}, "run_times": {"this_property": ["Our DFT code, r²SCAN single point with density of states (12 atoms, 252 k-points, 1,573-point k-mesh for the density of states): 23 s on 16 vCPUs (Intel Xeon)."]}}